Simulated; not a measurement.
{"formula": "HfCo2", "space_group": "Fd-3m", "property": "relaxed structure and formation energy", "method": {"name": "r²SCAN", "program": "dft", "known_error": "On magnetic metals in our tests, it missed measured formation enthalpies by 0.08 eV per atom and volumes by 2% on average."}, "notes": ["A learned potential took the relaxation's first steps, and DFT finished it. No distortion of lower symmetry was looked for, except any that an order of spins or orbitals brings, so the crystal may be unstable against one.", "The values with spin–orbit coupling rest on a further run, with no atom moved and the spins started along c. All the others leave it out.", "The hull is built from a list of measured and predicted phases of these elements, in the same method. Most of those were relaxed by a learned potential and then loosely by DFT, which in a few left the potential's cell as it was.", "In our tests the cohesive energies of 22 transition metals missed by 0.4 eV per atom on average, and a compound carries its elements' errors in proportion.", "The states at the Fermi level are averaged over about 0.1 eV.", "The formation energy is relative to hcp Hf and ferromagnetic fcc Co (lower in r²SCAN than its usual form).", "r²SCAN puts the magnetic metals Cr, Fe and Co too low in energy beside many of their compounds, so one that has been made can seem unstable, most of all where that element is among its competing phases. In our tests, the formation energies of CoSb, Co₂P, Zr₂Co, HfCo₂, FeGe, FeSi and Cr₃Si lay about 0.1 to 0.2 eV per atom above measured ones, but those of Pt's alloys with Cr or Fe (CrPt₃, FePt, FePt₃ and Fe₃Pt) lay about as far below.", "r²SCAN can give a metal moments that are too large, or that the real one lacks, and can choose the wrong order."], "caution": "Some of these results are doubtful; see the notes after them.", "values": {"formation_energy_eV_per_atom": -0.276, "energy_above_hull_meV_per_atom": 22, "cohesive_energy_eV_per_atom": 5.55, "band_gap_eV": 0.0, "states_at_fermi_level_per_eV_per_atom": 0.43, "unenhanced_sommerfeld_coefficient_mJ_per_K2_per_mol_of_atoms": 1.02, "density_g_per_cm3": 12.04, "volume_Å3_per_atom": 13.63, "magnetic_order": "ferromagnetic", "kind_of_order_is_decided_in_this_method": true, "net_moment_μB_per_formula_unit": 2.04, "formation_energy_with_spin_orbit_eV_per_atom": -0.281, "band_gap_with_spin_orbit_eV": 0.0, "states_at_fermi_level_with_spin_orbit_per_eV_per_atom": 0.45, "dimensions_of_bonding": 3, "is_polar": false, "nearest_neighbours_Å": {"Co–Co": 2.44, "Hf–Co": 2.86}, "neighbours": {"Hf": "12 Co at 2.86 Å and 4 Hf at 2.98 Å", "Co": "6 Co at 2.44 Å and 6 Hf at 2.86 Å [icosahedron]"}, "lowest_mixture_of_other_formulas": [{"formula": "Hf6Co23", "space_group": "Fm-3m", "share_of_atoms": 0.569, "formation_energy_eV_per_atom": -0.211, "structure_is_from": "the Materials Project"}, {"formula": "HfCo", "space_group": "Pm-3m", "share_of_atoms": 0.431, "formation_energy_eV_per_atom": -0.412, "structure_is_from": "the Materials Project"}], "energy_above_that_mixture_meV_per_atom": 22}, "measured": ["Measured at an unlisted temperature: a = 6.898 Å (Buschow et al., Journal of the Less-Common Metals 59, 61, 1978; COD 1524140). The relaxed volume is 0.3% smaller.", "The measured enthalpy of formation is −0.408 eV per atom, by direct synthesis calorimetry, taken here to be of the form with space group Fd-3m (Guo and Kleppa, Journal of Alloys and Compounds, 1998).", "Measurements find no magnetic order (quoted by Difalco et al., Journal of Alloys and Compounds, 2022).", "The measured melting point is 1893 K (assessed by Lu et al., Thermochimica Acta, 2015).", "Another published value of the melting point is 1943 K, from the phase diagram (assessed by the Alloy Phase Diagram Program).", "A measured enthalpy of formation is usually for about 298 K, and from the elements in their standard states. It includes zero-point motion and the heat that the compound and its elements take up from 0 K, which a calculated formation energy leaves out.", "Measured: formation enthalpy -0.4084 eV/atom (298 K, direct synthesis calorimetry).", "Measured: formation enthalpy -118.2 kJ/mol (298 K, direct synthesis calorimetry).", "Measured: formation enthalpy -118 kJ/mol (by direct synthesis calorimetry).", "Measured: volume 13.68 Å³/atom (diffraction)."], "structure": {"origin_choice": 2, "cell": {"a": 6.89}, "sites": [["Hf", "8a", 0.125, 0.125, 0.125], ["Co", "16d", 0.5, 0.5, 0.5]], "relaxed_in": "r²SCAN", "before_relaxation": {"source": "a measured one from the Crystallography Open Database", "space_group": "Fd-3m", "origin_choice": 2, "cell": {"a": 6.898}, "sites": [["Hf", "8a", 0.125, 0.125, 0.125], ["Co", "16d", 0.5, 0.5, 0.5]]}}, "notes_on_the_results": {"notes": ["Learned potentials relaxed some other structures of this formula and put them higher, and DFT didn't calculate them, so one may still be lower. The nearest is in space group P6_3/mmc, and is estimated to lie about 10 meV per atom higher.", "The relaxed crystal is itself among the listed phases, one from the Materials Project, and the Materials Project or the COD lists a sample in its space group."]}, "run_times": {"relaxation_and_ground_state": ["r²SCAN single point, 9 runs: from 3 s (6 atoms, 8×8×8 k-mesh, light settings) to 57 s (6 atoms, 1,152 k-points, spin-polarised) on 4 vCPUs (AMD EPYC), summing to 4.0 min.", "r²SCAN single point (12 atoms, 500 k-points, spin-polarised): 53 s on 16 vCPUs (Intel Xeon).", "r²SCAN relaxation (6 atoms, 8×8×8 k-mesh, spin-polarised, 3 steps): 29 s on 4 vCPUs (AMD EPYC).", "r²SCAN relaxation, 3 runs (spin-polarised): from 22 s (6 atoms, 8×8×8 k-mesh, 2 steps) to 1.9 min (12 atoms, 256 k-points, 8 steps) on 16 vCPUs (AMD EPYC), summing to 3.7 min.", "r²SCAN single point with band energies (6 atoms, 10×10×10 k-mesh, bands at 108 k-points, spin-polarised): 29 s on 4 vCPUs (AMD EPYC).", "r²SCAN single point with density of states (6 atoms, 6×6×6 k-mesh, 12×12×12 k-mesh for the density of states, spin-polarised): 12 s on 4 vCPUs (AMD EPYC).", "r²SCAN+SOC single point with density of states (6 atoms, 6×6×6 k-mesh, 12×12×12 k-mesh for the density of states): 44 s on 16 vCPUs (AMD EPYC).", "Together these used 1.8 vCPU-hours."]}}